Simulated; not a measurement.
{"step": "Si3H8* → SiH3SiH2SiH2* + H*", "covered_by": "CH2CHCH2*, 6 in the cell, or 5.2 a nm²", "face": "NiSi₂(111)", "about": "Part of a network of reactions for the thermal atomic layer deposition of NiSi2 on itself. The slab was cut from the crystal at rev-vdW-DF2's lattice (a = 5.437 Å), and is 10.9 Å thick, with its lowest 50% of atoms held and Si outermost. In rev-vdW-DF2 it had the lowest surface energy of 18 endings of 9 low-index faces that aren't polar, each in its smallest cell, at chemical potentials midway between those of the film's equilibria with its two neighbouring solids. In rev-vdW-DF2's tests of this slab with Cl, CO and an adatom, a finer k-mesh than the energies' moved an energy of adsorption by up to 0.02 eV (2.5%), a wider cell (where the site was the same) by 0.009 eV (1.1%), and more held layers by 0.01 eV (1.2%), where the percentages are of those energies' mean size.", "method": "Plane-wave PAW DFT in our DFT code. rev-vdW-DF2 made the structures and vibrations, from starts that learned potentials proposed, and r²SCAN+rVV10, optB88-vdW and RPBE are single points on those structures. optB88-vdW is close kin to rev-vdW-DF2, so their agreement shows little. RPBE has no dispersion, so it binds large fragments too weakly, to the slab and to each other. A star marks what is adsorbed. Energies are electronic, with no zero-point energy unless they say so. PET-MAD ran with D3 dispersion. The slab is Ni36Si72, with its lowest 54 atoms held, in a cell of 1.15 nm² by 30 Å, with a dipole correction. Its k-mesh is 2×2 shifted for structures and 3×3 shifted for energies, which are extrapolated from a Gaussian smearing of 0.2 eV. Each energy had a search for lower electronic states. rev-vdW-DF2's also tested for a magnet, and the other methods have spin only where it found one. In a bond or a structure the slab's atoms are marked (s) and the layer's (l), and z is from the slab's highest atom under the layer alone. Atoms count as bonded within 1.22 times the sum of their covalent radii plus 0.1 Å, and hollows of different stacking aren't told apart. Wavenumbers are with the slab held still, so by the reduced mass the stretch of a bond to one of its atoms is too low, by up to about half where that atom is much the lighter. The layer is held still too, so the stretch of a heavy atom's bond to one of its light atoms can be several times too low. The layer's copies are spectators, and whatever the equation names is added to them. Every structure has that same count, which stay whole on the slab but are arranged anew, and its energy is taken against the layer alone, as its own search arranged it, which needn't be the lowest way. What is added can squeeze the spectators into the rest of a small cell, which can cost more than on a wide face at this coverage. Only a metal atom that is added, bare or in a complex, may bond to spectators, and not if one of its ligands is their like. Any other bond to one counts as another species, and so as another step. Whether such a layer would form, or last at a process's temperature, isn't tested here. Each reactant and product is at its lowest found, in a cell of its own with the whole layer. But Si3H8* was sought by landing the free molecule, so a lower form may lie behind a barrier. A path may pass through such a form, and the values still count from the given one.", "the_layer_alone_in_rev-vdW-DF2": {"copies_by_their_bonds": {"C to 1 Si": 4, "C to 1 Si (×3)": 2}, "it_rebuilds_the_face": "It moves atoms of the slab by up to about 0.9 Å."}, "search": "The learned potential PET-MAD began 18 scans and 40 guesses with the bonds half made, tried tops in 64 further arrangements of the spectators, and refined the lowest. DFT tried 2 of its lowest paths, and a lower one may exist. Moves between sites, of the spectators too, are taken to be faster than the step.", "known_errors": ["Against 15 barriers of small molecules on Ru, Rh, Ir and NiAl, derived from measurements (three are those of functionals that match molecular beams, one of them RPBE), the mean absolute error was 0.41 eV (46% of the mean size) in rev-vdW-DF2, 0.50 (55%) in r²SCAN+rVV10, 0.35 (39%) in optB88-vdW and 0.16 (18%) in RPBE. On average rev-vdW-DF2 put the 7 from the gas 0.56 eV (77%) too low, the 5 splittings on the surface 0.29 eV (31%) too low and the 3 recombinations 0.28 eV (22%) too high. In rev-vdW-DF2, 29 differences between them of over 0.2 eV (0.87 on average) were 58% off, and 86% had the right sign. So rev-vdW-DF2 missed our pass mark (0.2 eV and 25%, with differences under 50% off and 85% right in sign). RPBE met it. Trends between faces are barely tested. No measured case had a halogen, a precursor or a large ligand, or was on Mo or a silicide.", "That check is of clean faces. Among spectators only two values were checked, water's binding among O on Ru and CO's barrier to burning among O on Rh (with 0.44 of a layer, against the measured 0.5), and the mean absolute error was 0.18 eV (20% of the mean size) in rev-vdW-DF2, 0.33 (37%) in r²SCAN+rVV10, 0.18 (21%) in optB88-vdW and 0.27 (30%) in RPBE. These are too few for a pass.", "A lower arrangement may exist. A fragment that is no step's reactant has seldom had such a start.", "Of 161 random states and tops on covered faces, a search twice as long from another seed found one lower by over 0.1 eV for 29 (18%), by 1.12 eV at most, and only a higher one for 25. It found one for 1 of the 2 that had none.", "In 14 random cases with no spin in the narrower cells, VASP's r²SCAN+rVV10 gave the saddles' heights over their two ends within 0.008 eV of this program's on average (1.0% of their mean size), and 0.04 eV at worst."], "outcome": "The top is a saddle that was converged on DFT's forces, with a negative curvature along its mode. DFT relaxations from its two sides gave the structures before and after it. Those could stop at 0.05 eV/Å, so either may be a shelf and no true minimum.", "top_above_the_reactants_eV": {"covered": {"rev-vdW-DF2": 1.95, "r²SCAN+rVV10": 1.93, "optB88-vdW": 2.15, "RPBE": 3.14, "range": "1.21 eV, 53% of their mean size (0.22 eV without RPBE)"}, "clean": {"rev-vdW-DF2": 0.74, "r²SCAN+rVV10": 0.71, "optB88-vdW": 0.82, "RPBE": 0.87}}, "top_above_the_free_molecule_eV": {"covered": {"rev-vdW-DF2": 1.44, "r²SCAN+rVV10": 1.44, "optB88-vdW": 1.45, "RPBE": 3.42, "range": "1.98 eV, 102% of their mean size (0.01 eV without RPBE)", "signs": "agree"}, "clean": {"rev-vdW-DF2": 0.21, "r²SCAN+rVV10": 0.2, "optB88-vdW": 0.19, "RPBE": 1.16}}, "top_above_the_products_eV": {"covered": {"r²SCAN+rVV10": 2.35, "optB88-vdW": 2.21, "RPBE": 2.57}, "clean": {"rev-vdW-DF2": 1.46, "r²SCAN+rVV10": 1.65, "optB88-vdW": 1.52, "RPBE": 1.52}}, "reaction_energy_eV": {"covered": {"r²SCAN+rVV10": -0.42, "optB88-vdW": -0.06, "RPBE": 0.57, "signs": "differ, but only by RPBE's"}, "clean": {"rev-vdW-DF2": -0.71, "r²SCAN+rVV10": -0.94, "optB88-vdW": -0.7, "RPBE": -0.65}}, "rates": {"about": "By transition-state theory, at kT/h over the highest in free energy of the top and the two sides, with no tunnelling, diffusion or count of equivalent paths. Where two fragments meet, a constant is per site, and is to be multiplied by both coverages. The adsorbate's atoms vibrate harmonically on a rigid slab, with imaginary modes and those under 50 cm⁻¹ raised to that, which understates the entropy of what is loosely bound. They leave out the layer's own vibrations and the entropy of its arrangements.", "°C": [200, 300, 400], "forward": {"rev-vdW-DF2_zero_point_change_to_the_top_eV": -0.13, "rev-vdW-DF2_prefactor_over_the_top_at_300_°C_per_s": "5.6e+11", "log10_rate_constant_per_s": {"rev-vdW-DF2": [-7.7, -4.3, -1.8], "r²SCAN+rVV10": [-7.5, -4.1, -1.7], "optB88-vdW": [-9.8, -6.0, -3.3], "RPBE": [-20.4, -14.8, -10.8], "range": [12.9, 10.7, 9.1], "range_without_RPBE": [2.3, 1.9, 1.6]}}, "backward": {"rev-vdW-DF2_prefactor_over_the_top_at_300_°C_per_s": "1.5e+13", "log10_rate_constant_per_s": {"rev-vdW-DF2": [-7.7, -4.0, -1.3], "r²SCAN+rVV10": [-10.3, -6.1, -3.2], "optB88-vdW": [-8.8, -4.9], "RPBE": [-12.6, -8.1, -4.8], "range_without_RPBE": [2.6, 1.9]}}, "from_the_gas": {"about": "Of an ideal gas that is trapped at every collision, and then either leaves or takes this step, on 15 sites a nm². It assumes a free way to where the path begins, which may be a ready hole in the layer, so the real chance may be orders of magnitude lower.", "collisions_per_site_and_s_at_10_Pa": [8400.0, 7600.0, 7000.0], "log10_chance_per_collision_if_the_way_in_is_free": {"rev-vdW-DF2": [-19.3, -16.6, -14.7], "r²SCAN+rVV10": [-19.3, -16.7, -14.7], "optB88-vdW": [-19.5, -16.8, -14.8], "RPBE": [-40.5, -34.1, -29.6], "range": [21.2, 17.5, 14.9], "range_without_RPBE": [0.2, 0.2, 0.1]}}}, "in_rev-vdW-DF2": {"apart": {"Si3H8*": "it lies clear of the slab", "H*": "H to 1 Si", "SiH3SiH2SiH2*": "Si to 1 Si"}, "along_the_path": {"before": {"eV_against_the_top_on_the_structures_mesh": -1.85, "parting_Si1–H3_Å": 1.49, "bonded": "it lies clear of the slab"}, "top": {"eV_against_the_top_on_the_structures_mesh": 0.0, "parting_Si1–H3_Å": 2.39, "bonded": "H to 1 Ni"}, "after": {"eV_against_the_top_on_the_structures_mesh": -0.23, "parting_Si1–H3_Å": 3.75, "bonded": "H to 1 Ni and 1 Si"}}, "at_the_top": {"bonds_to_the_slab_Å": {"H3–Ni(s)": [1.81]}, "own_bonds_Å": {"Si1–H2": 1.51, "Si1–H4": 1.51, "Si1–Si5": 2.37, "Si5–H6": 1.5, "Si5–H7": 1.5, "Si5–Si8": 2.36, "Si8–H9": 1.5, "Si8–H10": 1.5, "Si8–H11": 1.5}, "bader_charge_e": -0.38, "bader_charges_e": {"Si1": 1.26, "Si5": 1.22, "Si8": 1.89}, "work_function_eV": {"the_layer_alone": 3.99, "with_it": 4.52}, "wavenumbers_cm-1": "633i 43 62 78 99 113 126 152 160 261 360 373 437 464 489 590 619 635 714 754 835 850 868 903 915 918 2025 2056 2093 2101 2129 2143 2151", "to_the_nearest_spectators_Å": ["H2–H(l) 2.14", "Si1–H(l) 2.32", "Si1–H(l) 2.46"], "structure_Å": "Si1 0.00 0.00 2.75; H2 1.49 -0.21 2.85; H3 -0.64 -0.22 0.46; H4 -0.57 -1.17 3.52; Si5 -0.43 1.74 4.29; H6 0.18 1.41 5.63; H7 0.20 3.04 3.86; Si8 -2.74 2.11 4.59; H9 -3.53 1.03 3.93; H10 -3.11 2.13 6.04; H11 -3.16 3.41 3.99; Ni(s) -1.33 -0.34 -1.21; H(l) 3.09 -0.82 1.57; H(l) 0.38 -2.16 1.98; H(l) -0.69 2.03 1.54"}}, "notes": ["The two faces' tops are bound in unlike ways, so their difference includes a change of path.", "In RPBE the reactant lies above the free molecule at this structure, so barriers and rates from that state mean little there."], "doubts": ["Some of these results are doubtful; see the notes after them."], "notes_on_the_results": {"doubts": ["Si3H8*, with the layer, moves an atom of the slab by about 0.92 Å, so it doesn't simply lie on the face as that was cut.", "H*, with the layer, moves an atom of the slab by about 1.35 Å, so it doesn't simply lie on the face as that was cut.", "SiH3SiH2SiH2*, with the layer, moves an atom of the slab by about 1.05 Å, so it doesn't simply lie on the face as that was cut.", "In rev-vdW-DF2 1 of 6 starts of SiH3SiH2SiH2* on the clean face didn't stay as they were. The lowest of those became SiH2SiH2* + SiH3*, 0.05 eV above the given state, which may be short-lived.", "The top, with the layer, moves an atom of the slab by about 1.12 Å, so it doesn't simply lie on the face as that was cut.", "Past the top one product has yet to bond to the surface. DFT didn't follow the rest of the way, so the barrier may be too low."]}, "run_times": ["a search for a fragment's layers with the learned potential PET-MAD (196 atoms): 9,263 s on 16 vCPUs (AMD EPYC).", "anneals by molecular dynamics, and relaxations with a learned potential, and not DFT (156 atoms): 119 s on one shared H100.", "relaxations with a learned potential, and not DFT (156 atoms): 1 s on one shared H100.", "rev-vdW-DF2 relaxation of a slab in our DFT code, 5 runs (156 atoms): 129 to 388 s each on 16 vCPUs (AMD EPYC).", "rev-vdW-DF2 single point on a slab in our DFT code, with a search for lower electronic states, 3 runs (156 to 167 atoms): 41 to 478 s each on 16 vCPUs (AMD EPYC).", "a search for a fragment's poses with the learned potential PET-MAD (119 atoms): 942 s on 16 vCPUs (AMD EPYC).", "a search for a step's saddles with the learned potential PET-MAD, 2 runs (119 to 167 atoms): 2,331 to 4,771 s each on 16 vCPUs (AMD EPYC).", "a search for a fragment's poses among spectators with the learned potential PET-MAD (167 atoms): 1,986 s on 16 vCPUs (AMD EPYC).", "rev-vdW-DF2 search for a saddle and its ends in our DFT code, with the learned potential PET-MAD choosing the steps (167 atoms): 953 s on 16 vCPUs (AMD EPYC).", "r²SCAN+rVV10 single point on a slab in our DFT code, with a search for lower electronic states, 2 runs (156 to 167 atoms): 189 to 301 s each on 16 vCPUs (AMD EPYC).", "optB88-vdW single point on a slab in our DFT code, with a search for lower electronic states, 2 runs (156 to 167 atoms): 88 to 101 s each on 16 vCPUs (AMD EPYC).", "RPBE single point on a slab in our DFT code, with a search for lower electronic states, 2 runs (156 to 167 atoms): 95 to 98 s each on 16 vCPUs (AMD EPYC, Intel Xeon).", "rev-vdW-DF2 force constants of an adsorbate by finite differences in our DFT code, 2 runs (167 atoms): 513 to 539 s each on 16 vCPUs (AMD EPYC)."]}